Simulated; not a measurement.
{"formula": "Cu2BeSnTe4", "space_group": "I-4", "property": "Seebeck coefficient against doping and temperature", "of": {"carriers": "electrons"}, "method": {"name": "Boltzmann equation at a constant relaxation time, on r²SCAN's bands with spin–orbit coupling and without rVV10", "program": "The DFT code and BoltzTraP2 26.3.1", "known_error": "In our tests on six undoped semimetals at 300 K, it had the wrong sign in four, and missed the measured coefficients by 9 to 177 μV/K. In later tests with the DFT code on ScAs and WSi₂, whose bands overlap by over 1 eV, it had the right signs, and missed their small coefficients by up to 7 μV/K. In our tests on 18 doped crystals with gaps under 1 eV in r²SCAN, it missed 76 measured coefficients by 24 μV/K in the median, and nine in ten by under 100."}, "notes": ["BoltzTraP2 interpolated the bands from 268 k-points that symmetry leaves distinct, and misses further points near the edges by about 1 meV.", "The undoped values hang on the gap, and the coefficient above all on the assumption that electrons and holes have the same relaxation time.", "Each mass is that of one parabolic band with as many electrons and the same conductivity or Seebeck coefficient. Those are of the electrons alone, and count the undoped crystal's own among them.", "The values without an axis are for grains of all orientations side by side.", "While one sign of carrier conducts, the coefficient depends on how the relaxation time changes with energy, and not on its length. The second set of values has scattering in proportion to the density of states, which in doped crystals missed measurements by more, nearly always falling short, and sometimes had the wrong sign.", "The highest power factor is sought among the dopings of 10¹⁷ to 10²¹ per cm³ that give the coefficient the carriers' own sign, and leave the Fermi level within 0.5 eV of the gap.", "Doping only moves the Fermi level in the static crystal's bands, which is crude at 10²¹ per cm³. Phonon drag and polarons are left out, and whether the crystal can be so doped or so heated isn't calculated.", "The remaining notes are on the crystal's structure and ground state.", "The ground state's two gaps alone don't show whether spin–orbit coupling has inverted the bands.", "r²SCAN+rVV10 puts Cu's and Ag's filled d levels too high, so such a compound's gap is typically 0.6 to 1.1 eV too narrow, and can close.", "With spin–orbit coupling a gap in r²SCAN+rVV10 is usually too narrow, unless the bands are inverted, so it needn't be nearer the real one than the gap without."], "caution": "Some of these results are doubtful; see the notes after them.", "values": {"net_doping_per_cm3": [1e+18, 1e+19, 1e+20, 1e+21], "seebeck_coefficient_microvolt_per_K": {"300 K": [-217, -199, -82, -28], "600 K": [-66, -155, -148, -58], "900 K": [-32, -63, -169, -84]}, "seebeck_coefficient_with_scattering_by_density_of_states_microvolt_per_K": {"300 K": [-154, -120, -28, 23], "600 K": [-64, -102, -63, 20], "900 K": [-38, -50, -77, 6]}, "seebeck_coefficient_by_axis_microvolt_per_K": {"a": {"300 K": [-219, -200, -83, -34], "600 K": [-78, -164, -152, -66], "900 K": [-49, -80, -178, -92]}, "c": {"300 K": [-211, -196, -79, -10], "600 K": [-40, -135, -139, -32], "900 K": [8, -24, -145, -56]}}, "conductivity_over_relaxation_time_1e18_per_ohm_m_s": {"300 K": [0.19, 1.1, 8.2, 42], "600 K": [1.3, 1.6, 7.4, 40], "900 K": [3.5, 3.6, 6.9, 36]}, "conductivity_over_relaxation_time_by_axis_1e18_per_ohm_m_s": {"a": {"300 K": [0.2, 1.1, 8.7, 49], "600 K": [1.3, 1.6, 7.8, 46], "900 K": [3.6, 3.8, 7.4, 42]}, "c": {"300 K": [0.18, 0.98, 7.3, 29], "600 K": [1.2, 1.4, 6.4, 27], "900 K": [3.2, 3.3, 5.7, 24]}}, "undoped_seebeck_coefficient_microvolt_per_K": {"300 K": -83, "600 K": -53, "900 K": -28}, "undoped_seebeck_coefficient_with_scattering_by_density_of_states_microvolt_per_K": {"300 K": -63, "600 K": -59, "900 K": -36}, "undoped_seebeck_coefficient_by_axis_microvolt_per_K": {"a": {"300 K": -87, "600 K": -65, "900 K": -45}, "c": {"300 K": -73, "600 K": -26, "900 K": 11}}, "undoped_conductivity_over_relaxation_time_1e18_per_ohm_m_s": {"300 K": 0.15, "600 K": 1.3, "900 K": 3.5}, "undoped_conductivity_over_relaxation_time_by_axis_1e18_per_ohm_m_s": {"a": {"300 K": 0.15, "600 K": 1.3, "900 K": 3.6}, "c": {"300 K": 0.13, "600 K": 1.2, "900 K": 3.2}}, "undoped_carriers_of_each_sign_per_cm3": {"300 K": 8e+17, "600 K": 8.8e+18, "900 K": 2.9e+19}, "fermi_level_above_the_conduction_band_bottom_eV": {"300 K": [-0.04, 0.02, 0.14, 0.39], "600 K": [-0.05, -0.02, 0.11, 0.37], "900 K": [-0.05, -0.04, 0.07, 0.34]}, "conductivity_mass_in_electron_masses": {"300 K": [0.25, 0.26, 0.34, 0.67], "600 K": [0.33, 0.33, 0.39, 0.71], "900 K": [0.42, 0.43, 0.46, 0.78]}, "seebeck_mass_in_electron_masses": {"300 K": [0.43, 0.45, 0.62, 0.95], "600 K": [0.57, 0.58, 0.66, 0.99], "900 K": [0.69, 0.7, 0.74, 0.98]}, "highest_power_factor_over_relaxation_time_1e10_W_per_m_K2_s": {"300 K": 5.7, "600 K": 17, "900 K": 29}, "doping_at_that_power_factor_per_cm3": {"300 K": 6e+19, "600 K": 2e+20, "900 K": 4e+20}, "seebeck_coefficient_at_that_power_factor_microvolt_per_K": {"300 K": -102, "600 K": -118, "900 K": -123}, "gap_of_these_bands_eV": 0.1}, "structure": {"cell": {"a": 5.992, "c": 11.874}, "sites": [["Cu", "2a", 0, 0, 0], ["Cu", "2c", 0, 0.5, 0.25], ["Be", "2b", 0, 0, 0.5], ["Sn", "2d", 0, 0.5, 0.75], ["Te", "8g", 0.2251, 0.259, 0.3866]], "relaxed_in": "r²SCAN+rVV10", "starting_structure": "a calculated one, made by putting other elements into a structure from the Materials Project or the Crystallography Open Database and relaxing it with the learned potential PET-OMat"}, "ground_state": {"method": "r²SCAN+rVV10", "program": "dft", "energy_above_hull_meV_per_atom": 15, "magnetic_order": "none"}, "notes_on_the_results": {"notes": ["The undoped crystal's own electrons and holes change the coefficient by 10 μV/K or more up to 10¹⁸ per cm³ at 300 K, up to 10¹⁹ at 600 K and up to 10²⁰ at 900 K, and the second set's often at heavier doping and lower temperature too. Those values hang on the gap, and on giving electrons and holes the same relaxation time. r²SCAN usually makes a gap too narrow. HSE06 gives these bands a gap of 0.57 eV.", "The bands have a gap of 0.10 eV, against a gap of 0.27 eV without spin–orbit coupling. A narrow gap or an overlap can change much with the method, and these results with it.", "Within 0.3 eV of their bottom, the conduction bands have minima at the zone-boundary point k = (0.5, 0.5, 0) (2 valleys), at the zone-boundary point k = (0, 0, 1) (one valley, 0.07 eV higher) and at Γ (one valley, 0.20 eV higher). Here k is in the reciprocal axes of the conventional cell. Valleys with a barrier of under 15 meV between them count as one."]}, "run_times": {"this_property": ["r²SCAN single point, 2 runs (8 atoms): 9 s (4×4×4 k-mesh) and 19 s (200 k-points) on 4 vCPUs (AMD EPYC).", "r²SCAN single point with band energies, 2 runs (8 atoms, 128 k-points): 17 s (bands at 8 k-points) and 34 s (bands at 97 k-points) on 4 vCPUs (AMD EPYC).", "r²SCAN+SOC single point with band energies, 4 runs (8 atoms, 5×5×5 k-mesh): from 22 s (bands at 34 k-points) to 48 s (bands at 131 k-points) on 16 vCPUs (AMD EPYC), summing to 2.3 min.", "BoltzTraP2, band interpolation and Boltzmann transport (8 atoms, 8 bands, 268 irreducible k-points): 11 s on 4 vCPUs (AMD EPYC).", "BoltzTraP2, band interpolation and search for valleys (8 atoms, 8 bands, 268 irreducible k-points): 12 s on 4 vCPUs (AMD EPYC).", "Together these used 43 vCPU-minutes."]}}